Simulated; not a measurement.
{"formula": "CaIrPtGa2", "space_group": "P4/nmm", "property": "electric field gradients and quadrupole couplings", "method": {"name": "r²SCAN", "program": "dft", "known_error": "These runs use's own PAW data, which differ from the ground state's."}, "notes": ["The gradients are for atoms at rest. Vzz is the tensor's principal value of largest size. A coupling is the size of eQVzz/h, for the isotope's tabulated quadrupole moment Q (Stone, IAEA, INDC(NDS)-0833, 2021). A site's number counts its element's sites in the structure's order.", "Spin–orbit coupling is left out, which can move the gradients at and beside Ir and Pt. In our tests it moved some heavy elements' by next to nothing, and Bi's in Bi₂Se₃ by over half.", "We haven't compared a gradient at Pt with measurement, so the known error doesn't cover it."], "caution": "Some of these results are doubtful; see the notes after them.", "values": {"sites": {"Ca": {"Vzz_1e21_V_per_m2": 0.01}, "Ir": {"Vzz_1e21_V_per_m2": 26.9, "asymmetry": 0.0, "Vzz_axis": "along c", "isotope": "191Ir", "quadrupole_coupling_size_MHz": 531, "highest_NQR_line_MHz": 266}, "Pt": {"Vzz_1e21_V_per_m2": -7.95, "asymmetry": 0.0}, "Ga1": {"Vzz_1e21_V_per_m2": -0.01}, "Ga2": {"Vzz_1e21_V_per_m2": -0.85, "asymmetry": 0.0, "isotope": "69Ga", "quadrupole_coupling_size_MHz": 3.51, "highest_NQR_line_MHz": 1.76}}}, "structure": {"origin_choice": 2, "cell": {"a": 4.274, "c": 10.128}, "sites": [["Ca", "2c", 0.25, 0.25, 0.2329], ["Ir", "2a", 0.75, 0.25, 0], ["Pt", "2c", 0.25, 0.25, 0.6313], ["Ga", "2b", 0.75, 0.25, 0.5], ["Ga", "2c", 0.25, 0.25, 0.877]], "relaxed_in": "r²SCAN", "starting_structure": "a calculated one from the Open Quantum Materials Database"}, "ground_state": {"method": "r²SCAN", "program": "dft", "energy_above_hull_meV_per_atom": 0, "magnetic_order": "none"}, "notes_on_the_results": {"notes": ["By Löwdin's projections in the DFT code, Ir's d orbitals hold 8.17 electrons, and dxy + dx²−y² − (dxz + dyz)/2 − dz² is −0.20, with z along the axis of Vzz. These counts move charge from anions to cations, so they compare only between sites with like neighbours, and to about 0.03 electron. A positive imbalance makes Vzz more positive, but uneven p orbitals, which aren't counted, often outweigh it.", "The gradient at Pt is what is left of large parts that cancel.", "The gradient at Ir is less sure than the known error says.", "At Ca, Pt, Ga1 and Ga2, a coarser mesh of k-points may change the gradient by up to a quarter, or by 0.04 × 10²¹ V/m² where it is small.", "At Ca the asymmetry comes out as 0.00, and 43Ca's coupling and highest NQR line as 0.0091 and 0.002 MHz. Only Vzz is given as a value, and it shows only that the gradient is near zero, since in a metal so small a one may be mostly the k-mesh's noise.", "At Ga1 the asymmetry comes out as 0.00, and 69Ga's coupling and highest NQR line as 0.049 and 0.024 MHz. Only Vzz is given as a value, and it shows only that the gradient is near zero, since in a metal so small a one may be mostly the k-mesh's noise."]}, "run_times": {"this_property": ["r²SCAN single point with electric field gradients (10 atoms, 2,250 k-points): 2.0 min on 4 vCPUs (Intel Xeon).", "r²SCAN single point with electric field gradients on a coarser k-mesh as a check (10 atoms, 968 k-points): 18 s on 4 vCPUs (Intel Xeon).", "r²SCAN single point (10 atoms, 486 k-points): 28 s on 4 vCPUs (AMD EPYC).", "Together these used 11 vCPU-minutes."]}}